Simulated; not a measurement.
{"conductor": "NiSi2 (fluorite)", "grain_boundary": "asymmetric 27.8° boundary (2 -8 7)/(-10 4 1) (Σ13)", "series": ["Asymmetric high-angle grain boundaries in NiSi2 (fluorite)", "The asymmetric 27.8° boundary (2 -8 7)/(-10 4 1) (Σ13) in cubic conductors"], "method_of_the_energies": "Plane-wave PAW DFT in our DFT code, at 0 K, without vibrations or spin–orbit coupling. The periodic cell has 393 atoms, and two boundaries about 17 Å apart, which an inversion makes alike. r²SCAN relaxed its atoms (to 0.015 eV/Å, on a coarser mesh, and without the program's test for saddles) and its third vector. The energies are single points on a mesh of 14 k-points in the whole zone, in a single layer along the normal, with a Gaussian smearing of 0.15 eV extrapolated to none, and with the search for lower electronic states on. Those in PBEsol and RPBE are on r²SCAN's structures, scaled evenly to each method's own bulk volume. The plane waves fade out smoothly around 480 eV in r²SCAN, 450 eV in PBEsol and 450 eV in RPBE. The boundary's energy is the excess over the perfect crystal, on the same k-points in the plane, so that much of their error cancels.", "method_of_the_resistance": "Landauer transmission at zero bias between two semi-infinite perfect crystals, from plane-wave PAW DFT in our DFT code, in r²SCAN, PBEsol and LAK (the meta-GGA of Lebeda, Aschebrock and Kümmel), all on one structure. The junction's potential comes from a slab of 559 atoms, with about 15 Å or more of each crystal, k-points that span 38 Å or more, a Gaussian smearing of 0.1 eV and no search for lower electronic states. Each crystal's potential comes from a bulk run of its own. The plane waves fade out smoothly around 480 eV in r²SCAN, 360 eV in PBEsol and 570 eV in LAK. The conductance per area, G, is averaged over the electrons' energies at 300 K, with the atoms at rest, and is summed over 32 inequivalent k-points in r²SCAN, on a fixed mesh of 10×6. With G₁ and G₂ the perfect crystals' ballistic conductances, the specific resistance is 1/G − (1/G₁ + 1/G₂)/2, a formula that takes the arriving electrons' directions to be randomised. 1 fΩ m² is 10⁻¹⁵ Ω m². The junction is one boundary of the periodic cell, cut midway to the next on each side, and not relaxed again. The program's second, refined self-consistent run was left out.", "structure_found_by": "Learned potentials only proposed the structures. 4 independent searches, and one more from their best, made 6,410 trials on the learned PET-MAD-XS, many with annealing, that varied the grains' slide and the boundary's number of atoms, and exchanged unlike atoms, at the crystal's own composition. The learned PET-MAD ranked the best, and another learned potential annealed the lowest again. r²SCAN relaxed 33 candidates, and this is the lowest that ended soundly, as the relaxation's mesh ranked them. No larger repeat was tried, and the search kept the boundary to a layer about 10 Å thick.", "tests": "These tests began from our usual meshes, which have a single layer of k-points along the normal. We tested one randomly drawn high-angle boundary in each of nine conductors, in r²SCAN. Grains about 1.7 times as thick changed the energy by at most 3%. Outside MoSi2, they changed the resistance by 4% in Cu and by under 2% in the rest. In six, 18 Å of each crystal in place of 11, and a finer sum over k-points, each changed the resistance by under 1%. MoSi2's changed by 7% with a longer slab and by 2% with a finer sum. Searches twice as long, from other seeds, changed the energy by at most 1.9% for eight boundaries in elemental metals and eight in compounds, but two of their resistances by 5 and 9%. For one boundary each in CoAl, RhAl, IrAl, NiSi and NiSi2, 22 Å of each crystal in place of 15 changed the resistance by at most 0.4%, though a crystal's potential had strayed by up to 0.5 eV. On 15 ordered grain boundaries in 11 conductors, 25 Å of each crystal in the slab changed the resistance by at most 0.5%. As a second code, SIESTA with TBtrans repeated 21 of our smaller general boundaries and faults in PBEsol, on the same structures and by the same formula. Of those, 9 had guests, and all were drawn at random. Our DFT code's whole resistance differed from SIESTA's by a median 0.9%, and by at most 19%.", "lab_check": "We found no usable measurement of the resistance of a boundary or fault in such a compound. On elemental metals' clean boundaries this method missed its lab check, as in earlier studies, since real polycrystals resisted up to several times as much. These energies haven't been compared with measurements.", "geometry": {"chosen": "At random, from the boundaries with unlike planes on the two sides that fit a small periodic cell, are turned by over 15° and lie over 10° from a symmetric one, leaving out those near Σ3 to Σ11. It stands for a general boundary, but isn't a draw from a real film's.", "lower grain": {"plane": "(2 -8 7)", "along_x": "[3 -1 -2]"}, "upper grain": {"plane": "(-10 4 1)", "along_x": "[-1 -3 2]"}, "disorientation_deg": 27.8, "that_smallest_equivalent_rotation's_axis_from_the_boundary's_normal_deg": 46, "sigma": 13, "largest_strain_of_either_grain_in_the_plane_percent": 0.0, "r²SCAN_lattice_constants_A": [5.386, 5.386, 5.386]}, "doubts": ["Some of these results are doubtful; see the notes after them."], "energy_J_m2": {"r²SCAN": 1.08, "PBEsol": 1.1, "RPBE": 0.93}, "resistance": {"r²SCAN": {"specific_resistance_fOhm_m2": 4.12, "conductance_per_fOhm_m2": 0.1675, "perfect_crystal's_ballistic_conductance_per_fOhm_m2": {"lower grain": 0.553, "upper grain": 0.531}, "percent_of_channels_reflected": {"lower grain": 69.7, "upper grain": 68.4}, "percent_that_must_reflect_for_want_of_a_channel_at_the_same_wavevector_of_this_cell": {"lower grain": 9.0, "upper grain": 6.0}, "change_in_the_resistance_on_every_other_k_point_percent": -0.8}, "PBEsol": {"specific_resistance_fOhm_m2": 3.45, "conductance_per_fOhm_m2": 0.1929, "perfect_crystal's_ballistic_conductance_per_fOhm_m2": {"lower grain": 0.589, "upper grain": 0.566}, "percent_of_channels_reflected": {"lower grain": 67.3, "upper grain": 65.9}, "percent_that_must_reflect_for_want_of_a_channel_at_the_same_wavevector_of_this_cell": {"lower grain": 9.0, "upper grain": 6.0}, "change_in_the_resistance_on_every_other_k_point_percent": -2.7}, "LAK": {"specific_resistance_fOhm_m2": 4.64, "conductance_per_fOhm_m2": 0.1527, "perfect_crystal's_ballistic_conductance_per_fOhm_m2": {"lower grain": 0.532, "upper grain": 0.514}, "percent_of_channels_reflected": {"lower grain": 71.3, "upper grain": 70.3}, "percent_that_must_reflect_for_want_of_a_channel_at_the_same_wavevector_of_this_cell": {"lower grain": 9.0, "upper grain": 6.0}, "change_in_the_resistance_on_every_other_k_point_percent": -1.4}}, "its_range_across_methods_as_percent_of_their_mean": 29.1, "resistivity_that_one_such_boundary_across_a_line_every_10_nm_would_add_uOhm_cm": {"r²SCAN": 41.2, "PBEsol": 34.5, "LAK": 46.4}, "resistance_over_that_of_a_wall_that_scatters_every_electron_at_random": {"r²SCAN": 2.2, "PBEsol": 2.0, "LAK": 2.4}, "copper_by_the_same_methods": {"of": "the same boundary", "specific_resistance_fOhm_m2": {"r²SCAN": 0.178, "PBEsol": 0.178, "LAK": 0.182}, "this_one's_over_that": {"r²SCAN": 23, "PBEsol": 19, "LAK": 25}}, "another_form_of_this_boundary": {"about": "In r²SCAN, the highest form on which one of the searches ended, as the relaxation's mesh ranked them.", "energy_J_m2": 1.12, "specific_resistance_fOhm_m2": 3.98}, "the_boundary": {"about": "In r²SCAN, against the perfect crystal with as many atoms. An atom is disturbed if its dozen or so nearest neighbours lie, as a root mean square, over 0.23 Å from their places on either side, where one of the wrong element counts as missing.", "repeat's_area_A2": 156.9, "excess_volume_A3_per_A2": 0.35, "disturbed_atoms_per_nm2": 54.8, "thickness_of_their_layer_A": 9.8, "change_in_pairs_within_2.51_A_per_nm2": {"Si–Si": 13.4, "Si–Ni": -15.9, "Ni–Ni": 0.0}, "shortest_distances_A": {"Si–Si": {"here": 2.25, "in_the_bulk": 2.69}, "Si–Ni": {"here": 2.19, "in_the_bulk": 2.33}, "Ni–Ni": {"here": 2.57, "in_the_bulk": 3.81}}, "roomiest_hole's_distance_to_its_atoms_A": {"here": 2.41, "in_the_bulk": 2.33}}, "structure": {"repeat_in_the_plane_A": [[10.0765, 0.0, 0.0], [-4.3185, 15.5705, 0.0]], "lower_crystal": {"fills_the_heights_below_A": -0.062, "vectors_A": [[10.0765, 0.0, 0.0], [-4.3185, 15.5705, 0.0], [2.1592, -3.1274, 0.249]], "atoms_A": [["Ni", -2.159, 7.785, 0.0], ["Si", -2.159, 10.114, 0.124], ["Si", -2.159, 14.772, 0.373]]}, "atoms_between_A": [["Ni", -2.159, 7.785, 0.0], ["Si", -2.166, 10.113, 0.063], ["Si", 0.012, 2.324, 0.133], ["Ni", 0.006, 4.65, 0.307], ["Si", -2.158, 14.771, 0.377], ["Si", -0.005, 6.977, 0.388], ["Ni", 2.172, 1.528, 0.527], ["Si", -0.007, 11.636, 0.576], ["Si", 2.173, 3.856, 0.645], ["Ni", 0.006, 13.969, 0.731], ["Si", 2.151, 8.516, 0.884], ["Si", 4.33, 0.732, 0.888], ["Ni", 2.137, 10.841, 0.976], ["Si", 2.165, 13.172, 1.102], ["Si", 4.321, 5.403, 1.14], ["Ni", 4.318, 7.734, 1.211], ["Si", 4.307, 10.056, 1.306], ["Si", 6.479, 2.276, 1.387], ["Ni", 6.465, 4.597, 1.566], ["Si", 4.313, 14.721, 1.595], ["Si", 6.467, 6.929, 1.631], ["Ni", 8.643, 1.477, 1.734], ["Si", 6.477, 11.607, 1.794], ["Si", 8.631, 3.801, 1.915], ["Ni", -3.613, 13.932, 1.997], ["Si", -1.443, 8.439, 2.121], ["Si", 0.725, 0.684, 2.148], ["Ni", -1.465, 10.768, 2.166], ["Si", -1.457, 13.093, 2.322], ["Si", 0.728, 5.333, 2.408], ["Ni", 0.712, 7.649, 2.48], ["Si", 0.69, 9.954, 2.599], ["Si", 2.899, 2.209, 2.642], ["Ni", 2.892, 4.525, 2.736], ["Si", 0.734, 14.644, 2.841], ["Si", 2.864, 6.853, 2.846], ["Ni", 5.061, 1.412, 2.999], ["Si", 2.848, 11.522, 3.076], ["Si", 5.024, 3.755, 3.219], ["Ni", 2.902, 13.848, 3.221], ["Si", 5.052, 8.422, 3.304], ["Si", 7.219, 0.606, 3.357], ["Ni", 5.03, 10.763, 3.363], ["Si", 5.065, 13.084, 3.642], ["Si", 7.184, 5.259, 3.705], ["Ni", 7.182, 7.584, 3.744], ["Si", 7.163, 9.913, 3.783], ["Si", 9.386, 2.154, 3.867], ["Ni", -0.724, 4.479, 4.001], ["Si", -2.876, 14.611, 4.129], ["Si", -0.705, 6.821, 4.13], ["Ni", 1.456, 1.368, 4.266], ["Si", -0.746, 11.417, 4.313], ["Si", 1.455, 3.708, 4.374], ["Ni", -0.739, 13.751, 4.383], ["Si", 3.615, 0.516, 4.576], ["Ni", 1.38, 10.639, 4.655], ["Si", 1.44, 8.272, 4.702], ["Si", 1.418, 12.943, 4.784], ["Ni", 3.655, 7.542, 4.833], ["Si", 3.58, 5.243, 4.924], ["Si", 3.521, 9.83, 4.929], ["Si", 5.806, 2.093, 5.124], ["Si", 3.679, 14.53, 5.333], ["Ni", 5.753, 4.398, 5.364], ["Si", 5.727, 6.713, 5.414], ["Ni", 7.967, 1.281, 5.418], ["Si", 5.793, 11.478, 5.46], ["Si", 7.918, 3.59, 5.638], ["Ni", 5.838, 13.795, 5.824], ["Ni", -2.219, 10.556, 5.85], ["Si", -2.244, 8.229, 5.899], ["Si", 0.046, 0.514, 5.964], ["Si", 0.004, 5.194, 6.097], ["Si", -2.114, 12.93, 6.098], ["Ni", -0.116, 7.533, 6.219], ["Si", 2.207, 2.02, 6.388], ["Ni", 2.143, 4.332, 6.452], ["Si", 0.061, 14.44, 6.471], ["Si", -0.012, 9.864, 6.484], ["Ni", 4.35, 1.218, 6.611], ["Ni", 2.175, 13.663, 6.761], ["Si", 2.133, 11.368, 6.778], ["Ni", 4.314, 10.592, 6.838], ["Si", 4.34, 8.287, 6.891], ["Si", 4.245, 3.546, 6.981], ["Si", 6.533, 0.353, 6.992], ["Si", 4.281, 12.861, 7.303], ["Si", 6.365, 9.664, 7.431], ["Ni", 6.392, 7.291, 7.584], ["Si", -1.606, 6.427, 7.62], ["Si", 8.651, 1.802, 7.643], ["Ni", 8.603, 4.136, 7.696], ["Si", 6.436, 4.855, 7.715], ["Si", 0.636, 3.417, 7.905], ["Si", -1.761, 11.316, 7.969], ["Ni", 0.848, 1.142, 8.068], ["Ni", -1.137, 13.465, 8.101], ["Si", 2.94, 0.183, 8.177], ["Si", -3.391, 14.267, 8.206], ["Si", 2.089, 5.67, 8.272], ["Ni", 0.478, 11.196, 8.487], ["Si", 2.9, 7.848, 8.599], ["Si", 5.125, 1.083, 8.863], ["Si", 0.12, 7.047, 8.916], ["Si", 4.605, 10.833, 8.994], ["Ni", 7.406, 0.473, 9.12], ["Si", 1.119, 9.254, 9.301], ["Si", 4.673, 3.317, 9.399], ["Ni", 6.818, 10.438, 9.495], ["Si", 3.851, 13.792, 9.549], ["Si", 2.411, 11.538, 9.638], ["Ni", 0.376, 4.829, 9.673], ["Si", 5.891, 6.263, 9.726], ["Si", 7.405, 8.244, 9.869], ["Si", 9.592, 0.526, 9.869], ["Ni", -0.354, 14.998, 10.011], ["Si", 1.127, 2.591, 10.147], ["Ni", 6.698, 4.119, 10.19], ["Si", -1.09, 10.54, 10.232], ["Si", 0.197, 12.835, 10.263], ["Ni", 3.228, 9.397, 10.337], ["Si", 2.538, 4.982, 10.504], ["Ni", 5.962, 14.017, 10.543], ["Si", 1.758, 15.121, 10.738], ["Si", 3.948, 7.216, 10.739], ["Ni", -0.438, 8.374, 10.798], ["Si", 7.441, 1.919, 10.865], ["Si", 5.401, 9.586, 11.078], ["Si", 8.876, 4.085, 11.088], ["Ni", 3.179, 2.945, 11.174], ["Si", 6.729, 11.929, 11.18], ["Ni", 2.415, 12.993, 11.361], ["Si", -1.929, 14.146, 11.376], ["Si", 0.289, 6.245, 11.456], ["Si", 3.855, 0.819, 11.73], ["Ni", 6.07, 7.498, 11.739], ["Ni", -0.451, 1.957, 11.776], ["Si", 1.683, 8.566, 11.794], ["Si", 5.366, 3.117, 11.88], ["Ni", -1.138, 11.978, 12.051], ["Si", 3.147, 10.885, 12.055], ["Si", 6.781, 5.336, 12.132], ["Si", 4.6, 13.144, 12.148], ["Ni", 2.451, 6.442, 12.349], ["Si", -4.059, 15.388, 12.373], ["Si", -1.85, 7.582, 12.451], ["Ni", 6.064, 1.006, 12.599], ["Si", -0.458, 9.838, 12.669], ["Si", 1.7, 2.064, 12.683], ["Ni", 5.316, 11.046, 12.884], ["Si", 0.973, 12.155, 12.939], ["Si", 3.158, 4.32, 12.98], ["Ni", -1.158, 5.452, 13.076], ["Si", 2.438, 14.427, 13.159], ["Si", 4.6, 6.6, 13.233], ["Ni", -1.932, 15.519, 13.361], ["Si", 8.216, 1.102, 13.387], ["Si", 6.033, 8.918, 13.502], ["Ni", 1.669, 10.01, 13.611], ["Si", -0.443, 3.337, 13.628], ["Si", -2.593, 11.158, 13.657], ["Ni", 5.334, 4.473, 13.804], ["Si", -1.173, 13.406, 13.881], ["Si", 0.989, 5.579, 13.93], ["Ni", 4.588, 14.543, 14.056], ["Si", 4.57, 0.132, 14.151], ["Si", 2.424, 7.874, 14.189], ["Ni", -1.878, 9.028, 14.329], ["Si", 6.032, 2.363, 14.443], ["Si", 3.853, 10.148, 14.443], ["Ni", 1.693, 3.469, 14.588], ["Si", 7.477, 4.616, 14.655], ["Si", 5.31, 12.435, 14.693], ["Ni", 0.987, 13.585, 14.789], ["Si", -1.179, 6.88, 14.901], ["Si", -3.348, 14.673, 14.94], ["Ni", 4.564, 8.026, 15.077], ["Si", 2.401, 1.348, 15.189], ["Si", 0.254, 9.142, 15.203], ["Ni", 8.202, 2.495, 15.272], ["Si", 3.867, 3.623, 15.403], ["Si", 1.676, 11.44, 15.416], ["Ni", -2.599, 12.545, 15.542], ["Si", 5.3, 5.892, 15.657], ["Si", 3.136, 13.697, 15.662], ["Ni", 0.971, 7.004, 15.781], ["Si", 8.894, 0.378, 15.907], ["Si", 6.731, 8.161, 15.92], ["Ni", 4.56, 1.509, 16.059], ["Si", -1.903, 10.425, 16.178], ["Si", 0.247, 2.632, 16.181], ["Ni", 3.834, 11.554, 16.275], ["Si", -0.453, 12.693, 16.388], ["Si", 1.677, 4.886, 16.432], ["Ni", 7.454, 6.038, 16.505], ["Si", 0.972, 14.962, 16.645], ["Si", 3.121, 7.153, 16.67]], "upper_crystal": {"fills_the_heights_above_A": 16.72, "vectors_A": [[-10.0765, 0.0, 0.0], [4.3185, -15.5705, 0.0], [3.5988, -5.5229, 0.249]], "atoms_A": [["Ni", 3.845, 5.036, 17.28], ["Si", 3.126, 7.165, 16.658], ["Si", 1.686, 11.424, 15.413]]}}, "notes_on_the_results": {"doubts": ["In PBEsol: a crystal's potential in the slab strays from its bulk's by over 0.15 eV somewhere, so the slab may be too short."]}, "run_times": ["r²SCAN relaxation of the bulk, in our DFT code (3 atoms): 10 s on 16 vCPUs (AMD EPYC).", "search for the boundary's low forms, on the learned potentials PET-MAD-XS and PET-MAD, 5 runs: 9,205 to 9,281 s each on 32 vCPUs (Intel Xeon).", "anneals by molecular dynamics, and relaxations with a learned potential, and not DFT, 3 runs (375 to 393 atoms): 553 to 752 s each on one shared H100.", "r²SCAN relaxation of a form of the boundary, in our DFT code, 33 runs (369 to 399 atoms): 15 to 29 s each on one H100.", "r²SCAN single points of the grains' perfect crystals, in our DFT code, 2 runs (3 atoms): 7 to 23 s each on one H100.", "r²SCAN single point of the bicrystal, in our DFT code, 2 runs (393 atoms): 88 to 91 s each on one H100.", "PBEsol relaxation of the bulk, in our DFT code (3 atoms): 11 s on one H200.", "PBEsol single point of the bicrystal, in our DFT code (393 atoms): 41 s on one H100.", "PBEsol single points of the grains' perfect crystals, in our DFT code (3 atoms): 12 s on one H100.", "RPBE relaxation of the bulk, in our DFT code (3 atoms): 7 s on one H200.", "RPBE single point of the bicrystal, in our DFT code (393 atoms): 46 s on one H100.", "RPBE single points of the grains' perfect crystals, in our DFT code (3 atoms): 11 s on one H100.", "r²SCAN transmission in our DFT code, 2 runs (559 atoms): 555 to 568 s each on one H100.", "PBEsol transmission in our DFT code (559 atoms): 243 s on one H100.", "LAK transmission in our DFT code (559 atoms): 789 s on one H100."]}